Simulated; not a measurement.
{"formula": "Ta3Nb2Ir", "space_group": "Cmmm", "property": "optical response and colour of a metal", "method": {"name": "r²SCAN", "program": "dft", "known_error": "In our tests on 21 metals, its reflectance near 633 nm missed the measured one by 4 percentage points in the median, but by 19 to 28 in copper, TiN and AuAl₂, and in an earlier test by 38 in VN."}, "notes": ["The spectrum is that of independent particles, without local fields or spin–orbit coupling. The free electrons' damping isn't calculated, but taken as 0.1 eV. The transitions between bands are smeared by 0.1 eV, and their lifetimes, which would smooth peaks and dips, are left out.", "A reflectance is a flat surface's at normal incidence, and the colour is that of its mirror reflection in daylight. They and ε are means over polarisations. The film is free-standing and has that mean ε, and the sunlight is AM1.5G. The sphere is far smaller than the wavelength, and a value for a range is a mean over photon energy.", "The lowest plasmon is taken as the first energy at which ε₁ rises through zero with an ε₂ under 2, or under 5 if that zero is sharp. The strongest peak of energy loss can lie far higher. Over 8 eV ε₁ often grazes zero, so the plasmon can be many eV wide, and another zero could have counted. Its energy hasn't been tested against measurement."], "structure": {"cell": {"a": 4.584, "b": 13.771, "c": 6.534}, "sites": [["Ta", "4k", 0, 0, 0.2521], ["Ta", "8n", 0, 0.3323, 0.2523], ["Nb", "2b", 0.5, 0, 0], ["Nb", "2c", 0.5, 0, 0.5], ["Nb", "4i", 0, 0.1679, 0], ["Ir", "4j", 0, 0.1668, 0.5]], "relaxed_in": "r²SCAN", "starting_structure": "a calculated one from the Alexandria database"}, "values": {"unscreened_plasma_energy_of_free_electrons_eV": 4.87, "least_unscreened_plasma_energy_over_polarisations_eV": 4.59, "polarisation_of_plasmon_and_onset": "along c", "lowest_plasmon_eV": 22.34, "interband_onset_eV": null, "reflectance_percent": {"450 nm": 56, "550 nm": 59, "633 nm": 62, "650 nm": 62}, "permittivity_at_633_nm": {"ε1": -4.5, "ε2": 28}, "interband_ε2": {"0.5 eV": 86, "0.75 eV": 69, "1 eV": 54, "1.25 eV": 42, "1.5 eV": 36, "2 eV": 27, "3 eV": 18, "5 eV": 17}, "plasmonic_quality_−ε1/ε2_at_633_nm": 0.16, "colour_CIELAB": {"L*": 81, "a*": 1, "b*": 3, "C*": 4}, "sunlight_absorbed_by_an_opaque_piece_percent": 35, "daylight_through_a_10_nm_film_percent": 18, "width_of_hyperbolic_range_eV": 0.0, "absorption_of_a_small_sphere_in_water_um2_per_um3": {"400 to 700 nm": 12, "700 to 1350 nm": 3.6}, "mean_interband_ε2_from_800_to_2500_nm": 55}, "ground_state": {"method": "r²SCAN", "program": "dft", "energy_above_hull_meV_per_atom": 44, "magnetic_order": "none"}, "notes_on_the_results": {"notes": ["The free electrons' plasma energy is 4.87 eV (4.9 along a, 4.6 along b and 5.1 along c). The plasmon is given for light polarised along c, where the crystal conducts best. That polarisation's ε₁ first rises through zero at 3.61 eV, but with an ε₂ of 16 that is too damped to count as a plasmon. The lowest zero that is sharp, or has little loss, is the plasmon at 22.34 eV.", "For light polarised along c, the ε₂ of the transitions between bands is already over 1 at 0.3 eV, the lowest energy that is looked at, so no onset is given. A clear window, in which it stays under 1 just above the plasmon, is looked for only where the plasmon lies under 5 eV.", "At 633 nm, depending on the polarisation, it reflects 61% along a, 63% along b and 62% along c, a contrast of 2 points.", "The absorption of a small sphere of it in water has no strong, clear peak between 0.5 and 5 eV, but rises to 31 μm² per μm³ by 5 eV. The sphere's plasmon needs ε₁ near −3.5 and a small ε₂.", "From 4.61 eV to 5.00 eV, ε₁ is negative for one polarisation and positive for another, and that is the widest of several such stretches. But to count as hyperbolic it has to be larger in size than ε₂ in both, and no such range is 0.05 eV wide. Within that stretch it comes nearest at 4.80 eV, where ε is 1.6 + 16i along a, 0.27 + 16i along b and −0.76 + 15i along c."]}, "run_times": {"this_property": ["r²SCAN single point with independent-particle optics (12 atoms, 320 k-points, 80-point k-mesh for the optics, 206 bands, k·p interpolation between the k-points): 78 s on 4 vCPUs (AMD EPYC)."]}}